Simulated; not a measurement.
{"formula": "Y3MgPt12", "space_group": "P4/mmm", "property": "Bader charges", "method": {"name": "r²SCAN, with Bader's analysis of the density", "program": "our DFT code", "known_error": "In our tests on over 100 crystals, our DFT code's and VASP's mean charges of an element differed by 0.01 e in the median, and by about 0.3 e at most, in perchlorates, where our DFT code's match a calculation with all the electrons."}, "notes": ["Sites are numbered by element in the order of the structure's list, and are given only where an element's atoms differ by 0.05 e or more.", "A Bader charge is not an oxidation state: in a salt it's usually smaller, and in an alloy it also counts how the atoms share the space.", "Our own script averages the atoms' charges, and gives any maximum of the density on a bond between two like atoms of a non-metal or metalloid to those atoms.", "Electrons between the atoms, as in an electride, count as an atom's unless the density has a maximum there.", "The values leave out spin–orbit coupling."], "structure": {"cell": {"a": 4.061, "c": 16.19}, "sites": [["Y", "1a", 0, 0, 0], ["Y", "2g", 0, 0, 0.2559], ["Mg", "1b", 0, 0, 0.5], ["Pt", "1c", 0.5, 0.5, 0], ["Pt", "1d", 0.5, 0.5, 0.5], ["Pt", "2h", 0.5, 0.5, 0.2557], ["Pt", "4i", 0, 0.5, 0.1279], ["Pt", "4i", 0, 0.5, 0.3841]], "relaxed_in": "r²SCAN", "starting_structure": "a calculated one from the Alexandria database"}, "values": {"mean_charges_e": {"Y": 1.8, "Mg": 1.66, "Pt": -0.59}, "charges_of_unlike_sites_e": {"Pt1": -0.62, "Pt2": -0.47, "Pt3": -0.62, "Pt4": -0.59, "Pt5": -0.59}, "mean_basin_volumes_Å3": {"Y": 12.1, "Mg": 5.0, "Pt": 18.8}}, "ground_state": {"method": "r²SCAN", "program": "our DFT code", "energy_above_hull_meV_per_atom": 7, "magnetic_order": "none"}, "run_times": {"this_property": ["Our DFT code, r²SCAN single point with Bader charges (16 atoms, 768 k-points): 26 s on 16 vCPUs (Intel Xeon)."]}}